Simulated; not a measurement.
{"formula": "BaZnPb", "space_group": "P6_3/mmc", "property": "Seebeck coefficient against doping and temperature", "of": {"carriers": "electrons"}, "method": {"name": "Boltzmann equation at a constant relaxation time, on HSE06's bands with spin–orbit coupling, as our own script fitted them to its levels and r²SCAN's", "program": "The DFT code and BoltzTraP2 26.3.1", "known_error": "In our tests on five undoped semimetals at 300 K, it had the wrong sign in two, and missed the measured coefficients by 8 to 79 μV/K, while it gave another, Fe₂VAl, a false gap of about 1 eV. In later tests with the DFT code on ScAs and WSi₂, whose bands overlap by over 1 eV, it had the right signs, and missed their small coefficients by up to 7 μV/K. Our only test on a doped crystal whose bands overlap by over 0.1 eV in r²SCAN was Cu₃SbSe₄, which is really a semiconductor, and there it missed measured coefficients by up to 370 μV/K."}, "notes": ["BoltzTraP2 interpolated the bands from 513 k-points that symmetry leaves distinct, and misses further points near the edges by about 4 meV.", "Each mass is that of one parabolic band with as many electrons and the same conductivity or Seebeck coefficient. Those are of the electrons alone, and count the undoped crystal's own among them.", "The values without an axis are for grains of all orientations side by side.", "While one sign of carrier conducts, the coefficient depends on how the relaxation time changes with energy, and not on its length. The second set of values has scattering in proportion to the density of states, which in doped crystals missed measurements by more, nearly always falling short, and sometimes had the wrong sign. Among undoped semimetals it had the measured sign in CoSi, NbP, NbAs, TaAs and ScAs, but on r²SCAN's bands not in Fe₂VAl.", "Doping only moves the Fermi level in the static crystal's bands, which is crude at 10²¹ per cm³. Phonon drag and polarons are left out, and whether the crystal can be so doped or so heated isn't calculated."], "caution": "Some of these results are doubtful; see the notes after them.", "structure": {"cell": {"a": 4.804, "c": 9.911}, "sites": [["Ba", "2a", 0, 0, 0], ["Zn", "2c", "1/3", "2/3", 0.25], ["Pb", "2d", "1/3", "2/3", 0.75]], "relaxed_in": "r²SCAN", "starting_structure": "a measured one from the Crystallography Open Database"}, "values": {"net_doping_per_cm3": [1e+18, 1e+19, 1e+20, 1e+21], "seebeck_coefficient_microvolt_per_K": {"300 K": [-22, -22, -25, -46], "600 K": [-39, -40, -49, -76], "900 K": [-45, -46, -58, -95]}, "seebeck_coefficient_with_scattering_by_density_of_states_microvolt_per_K": {"300 K": [38, 37, 29, -13], "600 K": [49, 49, 48, 1], "900 K": [45, 45, 46, 21]}, "seebeck_coefficient_by_axis_microvolt_per_K": {"a": {"300 K": [-22, -22, -25, -48], "600 K": [-39, -40, -50, -80], "900 K": [-45, -46, -59, -97]}, "c": {"300 K": [-20, -20, -25, -38], "600 K": [-37, -38, -45, -59], "900 K": [-47, -48, -56, -78]}}, "conductivity_over_relaxation_time_1e18_per_ohm_m_s": {"300 K": [25, 25, 27, 54], "600 K": [27, 27, 28, 55], "900 K": [30, 30, 32, 55]}, "conductivity_over_relaxation_time_by_axis_1e18_per_ohm_m_s": {"a": {"300 K": [31, 32, 34, 69], "600 K": [33, 34, 36, 70], "900 K": [38, 38, 40, 70]}, "c": {"300 K": [12, 12, 13, 26], "600 K": [13, 13, 14, 24], "900 K": [14, 14, 15, 23]}}, "undoped_seebeck_coefficient_microvolt_per_K": {"300 K": -22, "600 K": -39, "900 K": -45}, "undoped_seebeck_coefficient_with_scattering_by_density_of_states_microvolt_per_K": {"300 K": 38, "600 K": 49, "900 K": 45}, "undoped_seebeck_coefficient_by_axis_microvolt_per_K": {"a": {"300 K": -22, "600 K": -39, "900 K": -45}, "c": {"300 K": -20, "600 K": -37, "900 K": -47}}, "undoped_conductivity_over_relaxation_time_1e18_per_ohm_m_s": {"300 K": 25, "600 K": 26, "900 K": 30}, "undoped_conductivity_over_relaxation_time_by_axis_1e18_per_ohm_m_s": {"a": {"300 K": 31, "600 K": 33, "900 K": 38}, "c": {"300 K": 12, "600 K": 13, "900 K": 14}}, "undoped_carriers_of_each_sign_per_cm3": {"300 K": 1.6e+20, "600 K": 1.9e+20, "900 K": 2.5e+20}, "fermi_level_above_the_conduction_band_bottom_eV": {"300 K": [0.08, 0.08, 0.1, 0.24], "600 K": [0.06, 0.06, 0.08, 0.23], "900 K": [0.03, 0.03, 0.05, 0.2]}, "conductivity_mass_in_electron_masses": {"300 K": [0.61, 0.61, 0.63, 0.6], "600 K": [0.62, 0.62, 0.63, 0.63], "900 K": [0.65, 0.65, 0.65, 0.68]}, "seebeck_mass_in_electron_masses": {"300 K": [1.3, 1.3, 1.4, 2.2], "600 K": [1.7, 1.7, 1.7, 2.0], "900 K": [1.8, 1.8, 1.9, 2.0]}, "highest_power_factor_over_relaxation_time_1e10_W_per_m_K2_s": {"300 K": 12, "600 K": 32, "900 K": 49}, "doping_at_that_power_factor_per_cm3": {"300 K": 1e+21, "600 K": 1e+21, "900 K": 1e+21}, "seebeck_coefficient_at_that_power_factor_microvolt_per_K": {"300 K": -46, "600 K": -76, "900 K": -95}, "overlap_of_these_bands_eV": 0.31}, "ground_state": {"method": "r²SCAN", "program": "dft", "energy_above_hull_meV_per_atom": 19, "magnetic_order": "none"}, "notes_on_the_results": {"notes": ["The bands are r²SCAN's, corrected by a fit to HSE06's own levels at 80 k-points. Near the edges the fit misses a point that is left out of it by about 21 meV, on average.", "The bands have an overlap of 0.31 eV, against an overlap of 0.37 eV in r²SCAN with spin–orbit coupling. A narrow gap or an overlap can change much with the method, and these results with it.", "Within 0.3 eV of their bottom, the conduction bands have minima at M (3 valleys), at a point near k = (0, 0, 0.42) (2 valleys, 0.16 eV higher) and at M (3 valleys, 0.19 eV higher). Here k is in the reciprocal axes of the conventional cell. Near the valence band's top the fit misses one of HSE06's own levels by 70 meV. Valleys with a barrier of under 15 meV between them count as one.", "If the real crystal has a gap, even HSE06 may leave it too narrow or closed, since the structure was relaxed without one, which can move the bonds that set it.", "The undoped crystal's own electrons and holes change the coefficient by 10 μV/K or more up to 10²¹ per cm³ at 300 K, up to 10²¹ at 600 K and up to 10²¹ at 900 K, and the second set's often at heavier doping and lower temperature too. Those values hang on the overlap, and on giving electrons and holes the same relaxation time.", "The undoped values hang on the overlap, and the coefficient above all on the assumption that electrons and holes have the same relaxation time. At 300, 600 and 900 K the two sets disagree even in its sign, so the bands alone don't settle it.", "The highest power factor is sought among the dopings of 10¹⁷ to 10²¹ per cm³ that give the coefficient the carriers' own sign, and leave the Fermi level within 0.5 eV of the overlap. At 300, 600 and 900 K it is still rising at one of those limits. At 300, 600 and 900 K its coefficient is under 100 μV/K in size, so the carriers' own conduction of heat would leave a poor thermoelectric.", "The remaining notes are on the crystal's structure and ground state.", "Spin–orbit coupling takes the ground state's density of states at the Fermi level from 0.13 to 0.16 per eV per atom."]}, "run_times": {"this_property": ["r²SCAN+SOC single point with band energies, 8 runs (6 atoms, 405 k-points): from 7 s (bands at 8 k-points) to 28 s (bands at 120 k-points) on 16 vCPUs (AMD EPYC), summing to 2.6 min.", "Gaussian-process model of a hybrid's correction to the bands, 5 runs: 2 s each on 4 vCPUs, summing to 10 s.", "HSE06+SOC single point with band energies, 4 runs (6 atoms, 32 k-points, light settings): from 83 s (bands at 21 k-points) to 1.8 min (bands at 17 k-points) on 16 vCPUs (AMD EPYC), summing to 6.4 min.", "BoltzTraP2, band interpolation and Boltzmann transport (6 atoms, 9 bands, 513 irreducible k-points): 21 s on 4 vCPUs (AMD EPYC).", "BoltzTraP2, band interpolation and search for valleys (6 atoms, 9 bands, 513 irreducible k-points): 18 s on 4 vCPUs (AMD EPYC).", "Together these used 2.5 vCPU-hours."]}}